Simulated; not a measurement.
{"formula": "ZrCo2Ga3", "space_group": "P6/mmm", "property": "altermagnetism and spin splitting", "method": {"name": "r²SCAN", "program": "dft", "known_error": "Its classing of a given order agreed with a second analysis for all 137 antiferromagnets in our tests, so it is as sure as the calculated order and structure."}, "notes": ["The remaining notes are on the crystal's structure and ground state.", "r²SCAN puts the magnetic metals Cr, Fe and Co too low in energy beside many of their compounds, so one that has been made can seem unstable, most of all where that element is among its competing phases."], "caution": "The crystal's structure or ground state is in some doubt; see the notes after the results.", "structure": {"cell": {"a": 5.027, "c": 3.918}, "sites": [["Zr", "1a", 0, 0, 0], ["Co", "2c", "1/3", "2/3", 0], ["Ga", "3g", 0.5, 0, 0.5]], "relaxed_in": "r²SCAN", "starting_structure": "a calculated one from the Alexandria database"}, "values": {"is_altermagnet": false, "largest_spin_moment_within_a_sphere_μB": 0.71}, "ground_state": {"method": "r²SCAN", "program": "dft", "energy_above_hull_meV_per_atom": 76, "magnetic_order": "antiferromagnetic"}, "notes_on_the_results": {"notes": ["In the calculated order, spins are opposed in 2/3 of the Co–Co pairs at 2.90 Å and in all at 3.92 Å. The real crystal's pattern can be another.", "It isn't an altermagnet, since a translation takes one spin's atoms to the other's, which makes the two spins' bands the same at every k-point. None of the orders that were searched is one.", "The remaining notes are on the crystal's structure and ground state.", "DFT often gives a metal weak moments that the real one lacks, so this one's may not be real."]}}